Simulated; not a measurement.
{"material": "amorphous AlBO₃ on InAs", "family": "amorphous insulators on silicon, germanium and other cubic channels", "design": {"channel": "InAs", "host": "B", "guest": "Al", "share": 0.5, "nitrogen": 0}, "what": "one periodic stack of amorphous AlBO₃ and InAs(001), with two interfaces", "formula": "Al38In48As40B38O126", "method": "A stack is periodic, with two abrupt interfaces on InAs(001), and has no native oxide, interlayer, hydrogen or fixed charge. Both of the channel's faces end in In. The insulator has just enough extra anions to take the electrons of the faces' cut bonds. The insulator was melted and quenched between the faces by the learned potential PET-MAD, with every mass set to 25 u, under restraints that keep the channel whole, its back bonds free of anions, the anions apart and the film unpolarised. Then r²SCAN relaxed it for up to about eight steps at one k-point, with the channel's inner planes held, and lined up the two sides by the potentials at their atoms. The insulator's edges are medians over 6 cells of the glass alone, which PET-MAD quenched and r²SCAN relaxed. They are from PBE0 with 1/ε∞ of exact exchange, in one snapshot of PET-MAD's zero-point and 300 K vibrations. The channel's edges are HSE06's at r²SCAN's lattice, with the valence edge raised as spin–orbit coupling raises r²SCAN's. The code is our DFT code, but for the channel's lattice and spin–orbit shift and the glass's ε∞, which are VASP's.", "check_against_measurements": {"summary": "This method failed its check, against internal photoemission from one group on 12 channels and photoemission from seven groups on silicon. Between channels, a change in the insulator's conduction edge over the channel's valence edge was 0.68 eV off (root mean square), where 0.5 was allowed and predicting no change gives 0.70. A change of insulator was 0.69 eV off for electrons, against 0.64, and 0.87 for holes, against 0.92. Without silica, both were about twice as far off as predicting no change. Against internal photoemission, the conduction edges of insulators other than silica lay 0.5 eV too low on silicon, on average, and 0.5 eV too high on germanium. Barriers for holes were 0.7 eV too high on average, and Al₂O₃'s and HfO₂'s on silicon 0.9 to 2.3 eV too high. Nine of the alloy channels weren't compared, SiGe among them. The channel's gap, which the barrier for electrons subtracts, is unchecked, as are the density, the permittivity and the bonds.", "properties": {}}, "caveats": ["The potential feels no long-range field, and it sets where the ions near the interface end up, and so the interface's dipole. Melting eight pairs again in r²SCAN moved their mean barriers by up to 0.7 eV, and the standard errors leave that out.", "A stack has a gap if r²SCAN gives it over 0.3 eV at its one k-point. The others are averaged in, and the mean is unsound if they are the majority.", "By our own rule, a cell is partly crystallised if its cations' strongest Bragg peak is over half a perfect crystal's. Glassy ones have 0.15 to 0.4 of it, and some lie between.", "The hybrid's gaps of these glasses can miss those of real films by about 2 eV either way. Silica's is 9.9 eV against a measured 8.9 (Afanas'ev and Stesmans, 2000)."], "against_photoemission": "This very pair wasn't compared. In the check's Al₂O₃ on InAs, the insulator's conduction edge over the channel's valence edge is 0.26 eV above one group's measured value, and the barrier for holes is 0.80 eV above what follows from that group's gap of the insulator. This design may miss by another amount.", "this_stack": {"electron_barrier_ev": 5.864, "hole_barrier_ev": 2.379, "r2scan_gap_at_one_k_point_ev": 0.594}, "mean_of_all_stacks": {"electron_barrier_ev": 4.861, "hole_barrier_ev": 3.383, "percent_with_a_gap": 100.0}, "partly_crystallised": false, "strongest_bragg_peak_of_the_cations": 0.107, "mean_atom_of_the_channel_faces": {"bonds_to_insulator_anions": 2.562, "bonds_to_insulator_cations": 0.438, "bonds_along_the_face": 0.0, "share_with_under_four_bonds": 0.062}, "largest_force_left_ev_angstrom": 0.095, "quench_ps": 13.8, "structure_from_learned_potential": {"lattice_angstrom": [[12.219, 0.0, 0.0], [0.0, 12.219, 0.0], [0.0, 0.0, 34.966]], "sites_fractional": [["In", 0.0034, 0.0069, 0.4255], ["In", 0.2619, 0.2461, 0.4375], ["In", 0.0081, 0.5237, 0.4349], ["In", 0.2591, 0.7709, 0.4333], ["In", 0.4918, 0.9787, 0.4487], ["In", 0.7756, 0.2737, 0.4418], ["In", 0.486, 0.497, 0.4209], ["In", 0.7741, 0.7838, 0.437], ["As", 0.1291, 0.3774, 0.3965], ["As", 0.3862, 0.1162, 0.3964], ["As", 0.1323, 0.8804, 0.3876], ["As", 0.3712, 0.641, 0.3872], ["As", 0.6321, 0.3677, 0.3929], ["As", 0.8728, 0.1413, 0.3916], ["As", 0.6227, 0.8825, 0.3963], ["As", 0.8725, 0.637, 0.3917], ["In", 0.0071, 0.2592, 0.3493], ["In", 0.2594, 0.0095, 0.3482], ["In", 0.0018, 0.7512, 0.3478], ["In", 0.2471, 0.4985, 0.3492], ["In", 0.4995, 0.2447, 0.3496], ["In", 0.7489, 0.0034, 0.3503], ["In", 0.5095, 0.7598, 0.3481], ["In", 0.7529, 0.5033, 0.3492], ["As", 0.125, 0.125, 0.3058], ["As", 0.375, 0.375, 0.3058], ["As", 0.125, 0.625, 0.3058], ["As", 0.375, 0.875, 0.3058], ["As", 0.625, 0.125, 0.3058], ["As", 0.875, 0.375, 0.3058], ["As", 0.625, 0.625, 0.3058], ["As", 0.875, 0.875, 0.3058], ["In", 0.0, 0.0, 0.2621], ["In", 0.25, 0.25, 0.2621], ["In", 0.0, 0.5, 0.2621], ["In", 0.25, 0.75, 0.2621], ["In", 0.5, 0.0, 0.2621], ["In", 0.75, 0.25, 0.2621], ["In", 0.5, 0.5, 0.2621], ["In", 0.75, 0.75, 0.2621], ["As", 0.125, 0.375, 0.2184], ["As", 0.375, 0.125, 0.2184], ["As", 0.125, 0.875, 0.2184], ["As", 0.375, 0.625, 0.2184], ["As", 0.625, 0.375, 0.2184], ["As", 0.875, 0.125, 0.2184], ["As", 0.625, 0.875, 0.2184], ["As", 0.875, 0.625, 0.2184], ["In", 0.0, 0.25, 0.1747], ["In", 0.25, 0.0, 0.1747], ["In", 0.0, 0.75, 0.1747], ["In", 0.25, 0.5, 0.1747], ["In", 0.5, 0.25, 0.1747], ["In", 0.75, 0.0, 0.1747], ["In", 0.5, 0.75, 0.1747], ["In", 0.75, 0.5, 0.1747], ["As", 0.125, 0.125, 0.131], ["As", 0.375, 0.375, 0.131], ["As", 0.125, 0.625, 0.131], ["As", 0.375, 0.875, 0.131], ["As", 0.625, 0.125, 0.131], ["As", 0.875, 0.375, 0.131], ["As", 0.625, 0.625, 0.131], ["As", 0.875, 0.875, 0.131], ["In", 0.9947, 0.0039, 0.0874], ["In", 0.2571, 0.2446, 0.0897], ["In", 0.9962, 0.5026, 0.0879], ["In", 0.2365, 0.7594, 0.0888], ["In", 0.4945, 0.0085, 0.0888], ["In", 0.7479, 0.2564, 0.0871], ["In", 0.4997, 0.5011, 0.0884], ["In", 0.7524, 0.7508, 0.0887], ["As", 0.1336, 0.3739, 0.0491], ["As", 0.3813, 0.1361, 0.0424], ["As", 0.1149, 0.8799, 0.0419], ["As", 0.3639, 0.6286, 0.0507], ["As", 0.6215, 0.3813, 0.0427], ["As", 0.8897, 0.1438, 0.0428], ["As", 0.624, 0.8812, 0.0477], ["As", 0.8806, 0.6349, 0.0439], ["In", 0.0529, 0.2469, 0.9976], ["In", 0.2563, 0.0015, 0.0047], ["In", 0.0125, 0.7404, 0.9958], ["In", 0.2526, 0.4995, 0.0062], ["In", 0.4833, 0.2796, 0.996], ["In", 0.7221, 0.0429, 0.0157], ["In", 0.468, 0.7757, 0.0134], ["In", 0.7267, 0.5358, 0.0058], ["B", 0.8589, 0.4948, 0.5694], ["O", 0.9865, 0.2001, 0.9432], ["Al", 0.5166, 0.9066, 0.8682], ["O", 0.781, 0.4448, 0.5961], ["O", 0.6236, 0.3904, 0.8636], ["B", 0.2119, 0.6976, 0.647], ["B", 0.4227, 0.4085, 0.7014], ["O", 0.3311, 0.9367, 0.622], ["O", 0.861, 0.3738, 0.718], ["O", 0.7682, 0.1754, 0.4926], ["B", 0.3618, 0.2229, 0.6139], ["B", 0.6138, 0.4936, 0.8481], ["O", 0.8821, 0.9059, 0.4527], ["Al", 0.7989, 0.9645, 0.7302], ["O", 0.1598, 0.3123, 0.6655], ["O", 0.3639, 0.8864, 0.9823], ["O", 0.3867, 0.9858, 0.7645], ["O", 0.9369, 0.0739, 0.7982], ["O", 0.3606, 0.3856, 0.9766], ["O", 0.3618, 0.2251, 0.4927], ["B", 0.2149, 0.6471, 0.9512], ["Al", 0.604, 0.8246, 0.6789], ["Al", 0.0302, 0.9518, 0.781], ["O", 0.5383, 0.7542, 0.5944], ["O", 0.8023, 0.9034, 0.83], ["O", 0.6606, 0.2859, 0.6805], ["O", 0.393, 0.4393, 0.8863], ["B", 0.87, 0.1429, 0.5119], ["O", 0.2317, 0.0456, 0.5777], ["O", 0.5833, 0.4992, 0.8075], ["O", 0.1399, 0.6361, 0.9813], ["O", 0.8334, 0.6781, 0.8011], ["O", 0.8497, 0.5947, 0.557], ["B", 0.8881, 0.2963, 0.6934], ["O", 0.3744, 0.6992, 0.5591], ["O", 0.8033, 0.2561, 0.9548], ["O", 0.9249, 0.319, 0.6553], ["B", 0.2937, 0.0337, 0.6104], ["Al", 0.6404, 0.8391, 0.5187], ["O", 0.3297, 0.3282, 0.6339], ["O", 0.7186, 0.8986, 0.6959], ["Al", 0.812, 0.3612, 0.7646], ["Al", 0.5753, 0.1809, 0.6685], ["O", 0.3539, 0.4111, 0.4498], ["B", 0.901, 0.585, 0.7937], ["Al", 0.8793, 0.8128, 0.8006], ["B", 0.1104, 0.7962, 0.733], ["B", 0.2093, 0.2469, 0.8852], ["Al", 0.3, 0.2891, 0.5341], ["O", 0.5338, 0.3181, 0.5025], ["O", 0.6895, 0.8479, 0.5648], ["B", 0.9047, 0.9882, 0.9258], ["Al", 0.3502, 0.7932, 0.5138], ["O", 0.1377, 0.1283, 0.4537], ["O", 0.8248, 0.4924, 0.9589], ["B", 0.264, 0.3421, 0.6663], ["B", 0.1788, 0.6196, 0.4823], ["Al", 0.7374, 0.8706, 0.8729], ["O", 0.8823, 0.4038, 0.4555], ["O", 0.1197, 0.9125, 0.7404], ["B", 0.6345, 0.8184, 0.5964], ["O", 0.479, 0.7244, 0.9538], ["O", 0.2079, 0.0731, 0.5143], ["O", 0.8916, 0.8053, 0.6444], ["Al", 0.0941, 0.1046, 0.9298], ["O", 0.7793, 0.2128, 0.5995], ["O", 0.1607, 0.3444, 0.5338], ["O", 0.1657, 0.7312, 0.7575], ["Al", 0.2365, 0.0072, 0.7459], ["O", 0.8939, 0.1881, 0.7044], ["O", 0.194, 0.6797, 0.8373], ["O", 0.3138, 0.3886, 0.698], ["Al", 0.6451, 0.1005, 0.508], ["O", 0.2642, 0.6904, 0.4907], ["O", 0.4949, 0.4247, 0.6719], ["O", 0.3784, 0.8584, 0.4662], ["O", 0.5348, 0.5685, 0.8728], ["B", 0.8181, 0.4822, 0.4736], ["B", 0.6431, 0.6286, 0.7214], ["O", 0.2386, 0.7797, 0.6726], ["O", 0.4778, 0.9552, 0.8243], ["O", 0.534, 0.1418, 0.4759], ["O", 0.2161, 0.1524, 0.7478], ["O", 0.5017, 0.7944, 0.5275], ["B", 0.2048, 0.4706, 0.531], ["O", 0.4393, 0.3257, 0.8115], ["O", 0.6447, 0.9867, 0.882], ["O", 0.6251, 0.9619, 0.493], ["O", 0.6119, 0.7934, 0.8683], ["B", 0.6721, 0.4368, 0.5816], ["O", 0.1213, 0.6481, 0.4502], ["O", 0.7973, 0.7372, 0.8909], ["O", 0.6526, 0.6657, 0.7586], ["O", 0.2224, 0.314, 0.917], ["O", 0.7404, 0.1166, 0.8434], ["Al", 0.103, 0.7015, 0.8004], ["B", 0.4365, 0.0224, 0.7981], ["O", 0.153, 0.5215, 0.4987], ["O", 0.9332, 0.4109, 0.5634], ["O", 0.7072, 0.5708, 0.8485], ["Al", 0.7936, 0.0408, 0.8054], ["O", 0.5972, 0.6427, 0.9971], ["O", 0.1611, 0.1477, 0.8903], ["O", 0.028, 0.1125, 0.6625], ["O", 0.104, 0.682, 0.6381], ["Al", 0.027, 0.3026, 0.5484], ["O", 0.6765, 0.5245, 0.7136], ["O", 0.3001, 0.9846, 0.7013], ["B", 0.384, 0.4516, 0.4846], ["O", 0.3284, 0.4296, 0.5178], ["B", 0.5754, 0.6653, 0.9589], ["Al", 0.6251, 0.3959, 0.7081], ["Al", 0.325, 0.5814, 0.5884], ["O", 0.6658, 0.8484, 0.6322], ["O", 0.8409, 0.8992, 0.9142], ["O", 0.1555, 0.1134, 0.9757], ["O", 0.8917, 0.0009, 0.6928], ["O", 0.6431, 0.4914, 0.5504], ["B", 0.9407, 0.0993, 0.6851], ["O", 0.213, 0.5242, 0.564], ["Al", 0.8487, 0.6827, 0.5175], ["O", 0.7262, 0.7438, 0.4946], ["O", 0.0126, 0.9864, 0.9259], ["O", 0.8739, 0.0359, 0.5208], ["O", 0.4401, 0.1356, 0.801], ["O", 0.7107, 0.4573, 0.4789], ["B", 0.4763, 0.2303, 0.4904], ["O", 0.8241, 0.0278, 0.6225], ["Al", 0.3328, 0.8818, 0.6674], ["O", 0.4746, 0.8863, 0.6866], ["O", 0.2779, 0.898, 0.5354], ["O", 0.511, 0.1157, 0.7043], ["O", 0.9228, 0.7421, 0.9463], ["O", 0.4801, 0.406, 0.7355], ["B", 0.2725, 0.6074, 0.8429], ["Al", 0.6603, 0.6625, 0.884], ["O", 0.9348, 0.7921, 0.5204], ["O", 0.4679, 0.2093, 0.8645], ["B", 0.9162, 0.4462, 0.9637], ["Al", 0.6686, 0.2126, 0.9476], ["Al", 0.0561, 0.2412, 0.6446], ["Al", 0.0082, 0.7562, 0.662], ["Al", 0.3284, 0.3871, 0.8387], ["O", 0.245, 0.2811, 0.8504], ["O", 0.9483, 0.2195, 0.5182], ["O", 0.0156, 0.2552, 0.5959], ["O", 0.6669, 0.346, 0.7598], ["O", 0.7247, 0.0362, 0.7634], ["Al", 0.4687, 0.3912, 0.6229], ["O", 0.4795, 0.5176, 0.4845], ["O", 0.0638, 0.9748, 0.4838], ["Al", 0.4385, 0.0039, 0.7155], ["Al", 0.7057, 0.5882, 0.7954], ["O", 0.6469, 0.6351, 0.9327], ["Al", 0.5417, 0.3862, 0.78], ["B", 0.7592, 0.1116, 0.6185], ["O", 0.3604, 0.2421, 0.574], ["B", 0.4488, 0.2156, 0.8267], ["O", 0.3511, 0.628, 0.8721], ["O", 0.8283, 0.4979, 0.786], ["O", 0.2924, 0.6373, 0.6317], ["B", 0.1386, 0.0599, 0.4848], ["B", 0.1449, 0.1438, 0.7767], ["O", 0.2636, 0.5451, 0.9444], ["O", 0.607, 0.1419, 0.5521], ["O", 0.4336, 0.4942, 0.5929], ["B", 0.6804, 0.0928, 0.8734], ["O", 0.488, 0.2298, 0.626], ["B", 0.4754, 0.745, 0.5629], ["B", 0.4271, 0.5497, 0.8773], ["B", 0.877, 0.1809, 0.9444], ["O", 0.0076, 0.592, 0.796], ["O", 0.6548, 0.1751, 0.8994], ["B", 0.2396, 0.9977, 0.543], ["Al", 0.3118, 0.4152, 0.9296], ["O", 0.65, 0.1115, 0.6308], ["Al", 0.9349, 0.9188, 0.5005], ["O", 0.0088, 0.4069, 0.9709], ["O", 0.0214, 0.8248, 0.8104], ["O", 0.4165, 0.8962, 0.9013], ["O", 0.0645, 0.2178, 0.7859], ["B", 0.8615, 0.7823, 0.9189], ["Al", 0.8047, 0.9114, 0.6521], ["Al", 0.6097, 0.2124, 0.5937], ["O", 0.6075, 0.3613, 0.5992], ["O", 0.1472, 0.037, 0.7929], ["O", 0.6175, 0.1393, 0.986], ["O", 0.2473, 0.7419, 0.9366], ["O", 0.8384, 0.0746, 0.9376], ["O", 0.0292, 0.7629, 0.7101], ["O", 0.2858, 0.5114, 0.8231], ["Al", 0.5611, 0.2907, 0.8892], ["O", 0.8734, 0.5773, 0.4815], ["O", 0.8739, 0.2572, 0.791], ["Al", 0.5921, 0.4481, 0.5073], ["O", 0.6021, 0.693, 0.6935], ["Al", 0.8778, 0.3173, 0.6066], ["Al", 0.3706, 0.8152, 0.9366], ["O", 0.3146, 0.1298, 0.6297], ["O", 0.8953, 0.8975, 0.7609], ["B", 0.9583, 0.1874, 0.7916], ["O", 0.5586, 0.3065, 0.9408]]}, "structure_after_r2scan": {"lattice_angstrom": [[12.219, 0.0, 0.0], [0.0, 12.219, 0.0], [0.0, 0.0, 34.966]], "sites_fractional": [["In", 0.0016, 0.0008, 0.4263], ["In", 0.26, 0.2322, 0.4368], ["In", 0.0066, 0.5102, 0.4371], ["In", 0.2537, 0.7583, 0.4341], ["In", 0.4886, 0.9598, 0.4494], ["In", 0.7666, 0.2634, 0.4432], ["In", 0.4839, 0.4867, 0.421], ["In", 0.7734, 0.773, 0.4375], ["As", 0.1281, 0.3688, 0.3968], ["As", 0.3864, 0.1056, 0.3958], ["As", 0.1306, 0.8739, 0.3884], ["As", 0.3701, 0.6333, 0.3877], ["As", 0.6309, 0.3609, 0.3919], ["As", 0.8703, 0.1356, 0.3925], ["As", 0.6227, 0.8745, 0.3963], ["As", 0.8746, 0.6286, 0.3925], ["In", 0.0031, 0.2549, 0.3501], ["In", 0.2553, 0.0051, 0.3487], ["In", 0.9986, 0.7476, 0.3485], ["In", 0.2433, 0.4938, 0.3499], ["In", 0.4947, 0.2402, 0.35], ["In", 0.7468, 0.0004, 0.3512], ["In", 0.5061, 0.7555, 0.3487], ["In", 0.7508, 0.5007, 0.3499], ["As", 0.125, 0.125, 0.3058], ["As", 0.375, 0.375, 0.3058], ["As", 0.125, 0.625, 0.3058], ["As", 0.375, 0.875, 0.3058], ["As", 0.625, 0.125, 0.3058], ["As", 0.875, 0.375, 0.3058], ["As", 0.625, 0.625, 0.3058], ["As", 0.875, 0.875, 0.3058], ["In", 0.0, 0.0, 0.2621], ["In", 0.25, 0.25, 0.2621], ["In", 0.0, 0.5, 0.2621], ["In", 0.25, 0.75, 0.2621], ["In", 0.5, 0.0, 0.2621], ["In", 0.75, 0.25, 0.2621], ["In", 0.5, 0.5, 0.2621], ["In", 0.75, 0.75, 0.2621], ["As", 0.125, 0.375, 0.2184], ["As", 0.375, 0.125, 0.2184], ["As", 0.125, 0.875, 0.2184], ["As", 0.375, 0.625, 0.2184], ["As", 0.625, 0.375, 0.2184], ["As", 0.875, 0.125, 0.2184], ["As", 0.625, 0.875, 0.2184], ["As", 0.875, 0.625, 0.2184], ["In", 0.0, 0.25, 0.1747], ["In", 0.25, 0.0, 0.1747], ["In", 0.0, 0.75, 0.1747], ["In", 0.25, 0.5, 0.1747], ["In", 0.5, 0.25, 0.1747], ["In", 0.75, 0.0, 0.1747], ["In", 0.5, 0.75, 0.1747], ["In", 0.75, 0.5, 0.1747], ["As", 0.125, 0.125, 0.131], ["As", 0.375, 0.375, 0.131], ["As", 0.125, 0.625, 0.131], ["As", 0.375, 0.875, 0.131], ["As", 0.625, 0.125, 0.131], ["As", 0.875, 0.375, 0.131], ["As", 0.625, 0.625, 0.131], ["As", 0.875, 0.875, 0.131], ["In", 0.9962, 0.002, 0.0865], ["In", 0.256, 0.2444, 0.0886], ["In", 0.9969, 0.5006, 0.087], ["In", 0.238, 0.7563, 0.0881], ["In", 0.4966, 0.0059, 0.0885], ["In", 0.7498, 0.2544, 0.086], ["In", 0.5016, 0.4988, 0.0878], ["In", 0.754, 0.7477, 0.0882], ["As", 0.1277, 0.3665, 0.0467], ["As", 0.3796, 0.1299, 0.042], ["As", 0.1124, 0.8716, 0.0409], ["As", 0.3627, 0.6224, 0.0496], ["As", 0.6193, 0.3759, 0.0412], ["As", 0.8918, 0.1418, 0.0413], ["As", 0.6226, 0.8755, 0.047], ["As", 0.8778, 0.6285, 0.0422], ["In", 0.0548, 0.2387, 0.9928], ["In", 0.2564, 0.9922, 0.0046], ["In", 0.0115, 0.73, 0.9936], ["In", 0.253, 0.4897, 0.0055], ["In", 0.4825, 0.2687, 0.9946], ["In", 0.7241, 0.0362, 0.0159], ["In", 0.4667, 0.7702, 0.0119], ["In", 0.7236, 0.5295, 0.0032], ["B", 0.8674, 0.4748, 0.5604], ["O", 0.9828, 0.1777, 0.9406], ["Al", 0.5111, 0.8837, 0.8665], ["O", 0.797, 0.4042, 0.5872], ["O", 0.6157, 0.3653, 0.8618], ["B", 0.2165, 0.6596, 0.646], ["B", 0.4165, 0.3804, 0.7], ["O", 0.3306, 0.9066, 0.622], ["O", 0.8529, 0.339, 0.721], ["O", 0.7627, 0.1571, 0.4916], ["B", 0.3575, 0.1957, 0.6121], ["B", 0.6052, 0.4696, 0.8471], ["O", 0.8792, 0.8978, 0.4516], ["Al", 0.8004, 0.936, 0.7282], ["O", 0.1532, 0.2918, 0.6615], ["O", 0.3597, 0.8759, 0.9803], ["O", 0.3787, 0.9605, 0.7641], ["O", 0.9309, 0.0441, 0.7982], ["O", 0.3576, 0.3734, 0.9756], ["O", 0.36, 0.2002, 0.4908], ["B", 0.2094, 0.6316, 0.9501], ["Al", 0.6033, 0.7935, 0.6789], ["Al", 0.0255, 0.9225, 0.7813], ["O", 0.5347, 0.7228, 0.5943], ["O", 0.7927, 0.8773, 0.828], ["O", 0.6543, 0.254, 0.6806], ["O", 0.382, 0.4198, 0.8854], ["B", 0.8633, 0.1247, 0.5116], ["O", 0.223, 0.0166, 0.5801], ["O", 0.5731, 0.4762, 0.8066], ["O", 0.137, 0.6225, 0.9811], ["O", 0.8256, 0.6509, 0.7997], ["O", 0.8368, 0.578, 0.5567], ["B", 0.8844, 0.2626, 0.6969], ["O", 0.3683, 0.6737, 0.5597], ["O", 0.7996, 0.2331, 0.9526], ["O", 0.9125, 0.2897, 0.6581], ["B", 0.2926, 0.0045, 0.6113], ["Al", 0.6334, 0.8157, 0.519], ["O", 0.3262, 0.3013, 0.6316], ["O", 0.7205, 0.8652, 0.695], ["Al", 0.8017, 0.3307, 0.7672], ["Al", 0.5662, 0.1516, 0.6678], ["O", 0.3542, 0.3924, 0.4476], ["B", 0.8919, 0.5556, 0.795], ["Al", 0.8713, 0.7857, 0.7996], ["B", 0.1034, 0.7651, 0.7329], ["B", 0.2028, 0.2264, 0.8863], ["Al", 0.2937, 0.26, 0.5326], ["O", 0.5317, 0.2955, 0.4997], ["O", 0.6863, 0.8148, 0.5646], ["B", 0.9014, 0.9644, 0.9242], ["Al", 0.3456, 0.7728, 0.5149], ["O", 0.1372, 0.1157, 0.455], ["O", 0.811, 0.4704, 0.956], ["B", 0.259, 0.3172, 0.6635], ["B", 0.1799, 0.6001, 0.4816], ["Al", 0.7302, 0.8461, 0.8715], ["O", 0.8813, 0.3902, 0.4532], ["O", 0.1151, 0.8806, 0.741], ["B", 0.6321, 0.7843, 0.5964], ["O", 0.4729, 0.7113, 0.9528], ["O", 0.2015, 0.06, 0.5171], ["O", 0.8934, 0.7729, 0.6409], ["Al", 0.0899, 0.0808, 0.9292], ["O", 0.7706, 0.177, 0.6009], ["O", 0.1562, 0.3203, 0.531], ["O", 0.1512, 0.697, 0.7582], ["Al", 0.2294, 0.9771, 0.7446], ["O", 0.901, 0.1552, 0.7068], ["O", 0.1828, 0.6571, 0.839], ["O", 0.3079, 0.3599, 0.696], ["Al", 0.6439, 0.0774, 0.5079], ["O", 0.2656, 0.669, 0.4905], ["O", 0.4906, 0.3965, 0.671], ["O", 0.377, 0.839, 0.4663], ["O", 0.5277, 0.5441, 0.8724], ["B", 0.8156, 0.4644, 0.4728], ["B", 0.6387, 0.5968, 0.7197], ["O", 0.2501, 0.7384, 0.6717], ["O", 0.4783, 0.9365, 0.8226], ["O", 0.5333, 0.1184, 0.4748], ["O", 0.2015, 0.1208, 0.7431], ["O", 0.4947, 0.7723, 0.5284], ["B", 0.201, 0.4431, 0.5283], ["O", 0.4279, 0.3029, 0.8114], ["O", 0.6389, 0.9615, 0.8821], ["O", 0.6215, 0.9389, 0.4937], ["O", 0.6046, 0.769, 0.8666], ["B", 0.6804, 0.406, 0.5788], ["O", 0.1207, 0.6352, 0.4503], ["O", 0.7895, 0.7134, 0.89], ["O", 0.647, 0.6367, 0.7566], ["O", 0.2143, 0.2929, 0.9186], ["O", 0.7277, 0.0898, 0.8411], ["Al", 0.0916, 0.6719, 0.8018], ["B", 0.4268, 0.0004, 0.7977], ["O", 0.1542, 0.498, 0.495], ["O", 0.9463, 0.4181, 0.5433], ["O", 0.6988, 0.5466, 0.8476], ["Al", 0.7855, 0.0154, 0.8037], ["O", 0.5965, 0.6406, 0.9965], ["O", 0.1594, 0.1245, 0.8903], ["O", 0.0163, 0.0918, 0.6561], ["O", 0.1083, 0.6565, 0.6349], ["Al", 0.0162, 0.2934, 0.5453], ["O", 0.6715, 0.4917, 0.7127], ["O", 0.2954, 0.9492, 0.7005], ["B", 0.3831, 0.4275, 0.4835], ["O", 0.3257, 0.4004, 0.5155], ["B", 0.5692, 0.6534, 0.9582], ["Al", 0.6182, 0.3637, 0.7085], ["Al", 0.3233, 0.5477, 0.5866], ["O", 0.6649, 0.8131, 0.632], ["O", 0.8387, 0.8757, 0.9117], ["O", 0.1518, 0.0979, 0.9747], ["O", 0.8921, 0.9718, 0.69], ["O", 0.6452, 0.4636, 0.5492], ["B", 0.9401, 0.071, 0.6829], ["O", 0.2106, 0.4981, 0.5609], ["Al", 0.8399, 0.6657, 0.5174], ["O", 0.7174, 0.7234, 0.4929], ["O", 0.0095, 0.9616, 0.926], ["O", 0.8628, 0.0175, 0.5209], ["O", 0.4196, 0.1133, 0.8008], ["O", 0.7095, 0.43, 0.4777], ["B", 0.4742, 0.2067, 0.4891], ["O", 0.8137, 0.9905, 0.6207], ["Al", 0.3339, 0.848, 0.667], ["O", 0.4749, 0.857, 0.6868], ["O", 0.2707, 0.8806, 0.5331], ["O", 0.4992, 0.088, 0.7032], ["O", 0.9168, 0.7182, 0.9449], ["O", 0.4728, 0.3761, 0.7345], ["B", 0.2645, 0.5872, 0.8427], ["Al", 0.6508, 0.6384, 0.883], ["O", 0.927, 0.7742, 0.5167], ["O", 0.459, 0.1849, 0.864], ["B", 0.9037, 0.4262, 0.9599], ["Al", 0.6636, 0.1929, 0.946], ["Al", 0.0454, 0.2246, 0.6423], ["Al", 0.0102, 0.726, 0.6589], ["Al", 0.318, 0.368, 0.8381], ["O", 0.2353, 0.2635, 0.8514], ["O", 0.943, 0.1991, 0.5172], ["O", 0.9951, 0.2585, 0.5945], ["O", 0.6568, 0.3169, 0.7609], ["O", 0.7245, 0.0098, 0.7603], ["Al", 0.4687, 0.3651, 0.6216], ["O", 0.4777, 0.4955, 0.4842], ["O", 0.0575, 0.9653, 0.4846], ["Al", 0.4326, 0.9733, 0.7151], ["Al", 0.6975, 0.5621, 0.7944], ["O", 0.6375, 0.6147, 0.9321], ["Al", 0.5314, 0.3616, 0.7799], ["B", 0.7486, 0.0741, 0.6189], ["O", 0.3523, 0.209, 0.5722], ["B", 0.4352, 0.1925, 0.8266], ["O", 0.3462, 0.609, 0.8707], ["O", 0.8187, 0.4688, 0.7871], ["O", 0.29, 0.5884, 0.6316], ["B", 0.1342, 0.0485, 0.4867], ["B", 0.1344, 0.1153, 0.7733], ["O", 0.2553, 0.5289, 0.9426], ["O", 0.6036, 0.1219, 0.5511], ["O", 0.4332, 0.4599, 0.5884], ["B", 0.6729, 0.0676, 0.8725], ["O", 0.4872, 0.208, 0.6238], ["B", 0.4696, 0.7183, 0.5634], ["B", 0.4193, 0.5287, 0.8766], ["B", 0.8735, 0.1581, 0.9421], ["O", 0.9985, 0.5601, 0.7989], ["O", 0.6487, 0.1512, 0.8982], ["B", 0.2328, 0.978, 0.5442], ["Al", 0.3029, 0.3977, 0.9291], ["O", 0.6398, 0.0775, 0.6311], ["Al", 0.9294, 0.9044, 0.5003], ["O", 0.9984, 0.3907, 0.9662], ["O", 0.0123, 0.7971, 0.8111], ["O", 0.4098, 0.877, 0.8989], ["O", 0.0541, 0.1897, 0.7826], ["B", 0.8561, 0.7588, 0.9173], ["Al", 0.8035, 0.8749, 0.6507], ["Al", 0.6098, 0.1861, 0.594], ["O", 0.6174, 0.3365, 0.5996], ["O", 0.141, 0.0115, 0.7915], ["O", 0.6143, 0.1266, 0.9862], ["O", 0.2415, 0.7265, 0.9355], ["O", 0.8349, 0.0519, 0.9347], ["O", 0.0304, 0.7355, 0.7064], ["O", 0.2783, 0.4926, 0.8219], ["Al", 0.5542, 0.2661, 0.8876], ["O", 0.8646, 0.5624, 0.4802], ["O", 0.8644, 0.2264, 0.7931], ["Al", 0.5899, 0.4239, 0.5067], ["O", 0.6003, 0.6599, 0.6909], ["Al", 0.8582, 0.285, 0.6115], ["Al", 0.364, 0.8002, 0.9353], ["O", 0.3188, 0.1008, 0.6296], ["O", 0.8931, 0.8674, 0.7595], ["B", 0.9502, 0.1578, 0.7914], ["O", 0.5541, 0.2867, 0.9387]]}, "definitions": "The barrier for holes is the channel's valence edge less the insulator's, and that for electrons is the insulator's conduction edge less the channel's. By our own rule, the glass's valence edge passes over one filled level for every 20 anions, which in oxides usually puts it 0.2 to 0.7 eV under the highest, and with nitrogen can put it further. Its conduction edge passes over up to as many empty levels that are spread over fewer than ten atoms.", "run_times": ["r²SCAN and HSE06 on the channel's crystal in our DFT code (8 atoms): 52 s on 16 vCPUs (AMD EPYC).", "melt, quench and vibrations of the glass with PET-MAD, 6 runs (130 atoms): 977 to 2,703 s each on 4 vCPUs (AMD EPYC, Intel Xeon).", "r²SCAN relaxation of the glass in our DFT code, 6 runs (130 atoms): 220 to 573 s each on 16 vCPUs (AMD EPYC, Intel Xeon).", "levels of the glass in our DFT code, once with HSE06 and twice with dielectric-dependent PBE0, 6 runs (130 atoms): 246 to 554 s each on 16 vCPUs (AMD EPYC, Intel Xeon).", "melt and quench of the insulator on the channel with PET-MAD, 10 runs (290 atoms): 828 to 1,614 s each on 16 vCPUs (AMD EPYC, Intel Xeon).", "r²SCAN relaxation of the stack in our DFT code, 10 runs (290 atoms): 211 to 567 s each on 16 vCPUs (AMD EPYC, Intel Xeon)."]}